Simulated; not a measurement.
{"formula": "Ag5GeO4", "space_group": "P2_1/c", "property": "effective masses", "method": {"name": "r²SCAN without spin–orbit coupling or phonons, as the bare bands' conductivity masses, averaged over each edge's carriers at 300 K", "program": "The DFT code and BoltzTraP2 26.3.1"}, "notes": ["A carrier's mass is the harmonic mean over directions.", "The distance to the next band is the least at one k-point, among the states within 0.1 eV of the edge.", "Coordinates of k are in the reciprocal axes of the conventional cell.", "The remaining notes are on the crystal's structure and ground state.", "r²SCAN puts Cu's and Ag's filled d levels too high, so such a compound's gap is typically 0.8 to 1.5 eV too narrow, and can close."], "caution": "Some of these results are doubtful; see the notes after them.", "values": {"electron_mass_mₑ": 0.67, "electron_masses_by_direction_mₑ": {"at 16° from a": 0.61, "along b": 0.66, "at 16° from the normal to the ab plane": 0.76}, "electron_density_of_states_mass_mₑ": 1.3, "effective_density_of_conduction_states_at_300_K_per_cm3": 3.6e+19, "conduction_bottom_at": "zone-boundary point k = (0, 0.5, 0.5)", "distance_to_the_next_conduction_band_eV": 0.0, "hole_mass_mₑ": 2.4, "hole_masses_by_direction_mₑ": {"at 5° from c": 2.0, "along b": 2.0, "at 5° from the normal to the bc plane": 4.4}, "hole_density_of_states_mass_mₑ": 3.0, "effective_density_of_valence_states_at_300_K_per_cm3": 1.3e+20, "valence_top_at": "zone-boundary point k = (0.5, 0, 0)", "distance_to_the_next_valence_band_eV": 0.0}, "structure": {"cell": {"a": 6.431, "b": 9.896, "c": 11.027, "beta": 123.98}, "sites": [["Ag", "4e", 0.0716, 0.0843, 0.4106], ["Ag", "4e", 0.2003, 0.6219, 0.4252], ["Ag", "4e", 0.3237, 0.094, 0.8023], ["Ag", "4e", 0.3473, 0.125, 0.0584], ["Ag", "4e", 0.4007, 0.6443, 0.1175], ["Ge", "4e", 0.2468, 0.6133, 0.7587], ["O", "4e", 0.0817, 0.7092, 0.5957], ["O", "4e", 0.1141, 0.6406, 0.861], ["O", "4e", 0.2198, 0.0624, 0.2227], ["O", "4e", 0.4327, 0.1553, 0.6424]], "relaxed_in": "r²SCAN", "starting_structure": "a measured one from the Crystallography Open Database"}, "ground_state": {"method": "r²SCAN", "program": "dft", "energy_above_hull_meV_per_atom": 0, "magnetic_order": "none"}, "notes_on_the_results": {"notes": ["Two bands meet at the conduction bottom, to within 5 meV.", "The gap of these bands, 0.97 eV, is well under HSE06's with spin–orbit coupling, 1.67, so their edges may be other states than the real ones, or have other shapes."], "on_the_method": {"known_error": "These bands' gap is far from HSE06's, which our tests don't cover, and a light band's mass can then be off by a factor of two or more."}}, "run_times": {"this_property": ["r²SCAN single point with band energies, 6 runs (40 atoms, 16 k-points): from 26 s (bands at 32 k-points) to 2.3 min (bands at 320 k-points) on 16 vCPUs (AMD EPYC), summing to 9.0 min.", "BoltzTraP2, band interpolation and Boltzmann transport (40 atoms, 10 bands, 731 irreducible k-points): 16 s on 4 vCPUs (AMD EPYC).", "Together these used 2.4 vCPU-hours."]}}